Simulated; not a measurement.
{"subject": "A step of wet etching: the Ge–Si bond of Ge(SiH₃)(OH)₂–SiH₃, attacked in water by F⁻, with 3 further water molecules", "context": "The cluster is a free molecule that stands for one site of SiGe, with no lattice to hold it. The etchant is met in ammonium fluoride and buffered HF. Clusters and etchants are crossed systematically, so this needn't be a workable etch, and one step's rate isn't a film's etch rate.", "cluster_smiles": "[OH][Ge:1]([OH])([SiH3])[SiH3:2]", "etchant_smiles": "[F-:3]", "numbered_atoms": "1 is the centre, 2 leaves it, and 3 or an atom like it attacks. Protons on N, O, S and halogens are free to move, so the names are of the starting forms.", "total_charge": -1, "method": {"search": "A learned potential (OrbMol-v2), with a correction for the solvent that we fitted to DFT, searched at random for the complexes, intermediates and saddles, with protons passing directly or by way of the other molecules. It kept only paths on which the named etchant breaks the named bond, though a water may bind the centre too, and which leave the cluster's other bonds whole. So an attack by another of the molecules, on another bond or on a capping group may be faster. Most of that search ran on a quicker network that we taught to copy the potential, which then refined the lowest. All structures are closed shells, so no path by way of radicals, or of the solid's own electrons and holes, was searched.", "structures_and_vibrations": "B3LYP-D4 in PySCF, in a C-PCM continuum of water with SMD's radii (but at least 2 Å for metals), then converged the lowest candidates, followed each saddle downhill to both its ends by relaxations in short steps, and gave the vibrations, by differences of its forces. Its basis is def2-SVP on H to F, and def2-TZVP on heavier atoms without the main groups' f functions, with diffuse functions on N, chalcogens and halogens. Every structure, vibration and energy here is from DFT or beyond. ", "energies": "Final energies are single points by PySCF, in the def2-TZVPD basis with density fitting, in SMD's continuum of water at 25 °C, with SMD18's radii for Br and I and at least 2 Å for each metal. Elements past Kr have def2's scalar-relativistic core potentials, and there is no other relativity, no spin–orbit coupling and no counterpoise correction. The second continuum is C-PCM, with 1.2 times the van der Waals radii (1.32 Å for H, and at least 2.4 Å for metals) and no surface tensions. The values in a vacuum are on the same structures. There most ions with two or more negative charges don't bind their last electrons, which only the basis holds in. CCSD(T) is a composite estimate of its basis limit in a vacuum, with ωB97M-V's solvation energy added: Hartree–Fock in quadruple zeta, MP2's correlation extrapolated from triple and quadruple zeta (both by PySCF), and Psi4's DLPNO-CCSD(T) less its local MP2 in triple zeta, with its normal cut-offs, but for a tight one on pairs and looser ones on triples. The bases are jun-cc-pV(n+d)Z for H, B to F and Al to Cl, cc-pwCVnZ for the d block, and aug-cc-pwCVnZ less its highest diffuse shell for the heavier p block, with core potentials from Cu on. The d block's outer cores and the heavier p block's d shells are correlated, and other cores are frozen. On 14 small reactions of ours, the local approximation was 0.014 eV (0.6% of their mean size) from canonical CCSD(T) on average, and at most 0.04 eV (3%), and bound every complex a little too weakly.", "charges_and_bond_orders": "Charges, Wiberg's bond orders (both in intrinsic atomic orbitals) and frontier levels are ωB97M-V's in SMD. Atoms are numbered by their lines in that point's own structure, and angles are in degrees.", "free_energies": "A free energy adds to each method's energy the zero-point and thermal terms of a rigid rotor and harmonic oscillator, with Grimme's free-rotor entropy for soft modes, at 1 mol/L. Each state is the lowest arrangement that was found for it, with no symmetry number or entropy of conformers, so values are for one bond. Changes of conformer and of hydrogen bonds, the moves of protons away from an intermediate's centre or within the reactants' and products' complexes, and a metal's uptake of water are all taken to be fast.", "barriers_and_rates": "The barrier is the largest rise in free energy along the path, from the separate reactants, their complex, or any intermediate that is reached before that rise's top. B3LYP-D4, with estimated thermal terms, judges which minima off the path are so reached. But where such a minimum seemed deep enough to raise the barrier, and its way in lay within about 30 kJ/mol of that top, ωB97M-V at 25 °C settles it for all methods. Every method's barrier is along the path that is lowest by ωB97M-V, which needn't be its own lowest. Rates are Eyring's, with no tunnelling or recrossing. The continuum is that of pure water at 25 °C at every temperature, which is a rough stand-in for a hot or concentrated bath, and its own entropy is counted in the energy. Bringing molecules together costs a gas's entropy here, so a barrier from the separate reactants probably grows too fast with temperature, by roughly 15 kJ/mol in 100 K, and these rates give no reliable activation energy."}, "known_errors": "These calculations missed their check against measurements, in every method. On 31 measured rates of molecules in water, ωB97M-V's barriers are 13 kJ/mol (17%) off on average, which is over a hundredfold in rate. It orders 49 of 53 clearly different pairs of molecules' rates rightly, but its differences are about as far off as the measured ones are large. Against 19 etch rates of Si, Ge and their compounds, each taken as one site's barrier, it's 27 kJ/mol (30%) off, and orders only 16 of 21 clear pairs rightly, so it doesn't predict selectivities. Its 22 activation energies are 30 kJ/mol (51%) too low on average. No molecule tested an oxidation, fluoride's attack on Si, or any bond of Si or Ge but Si–O, and nothing tested HfO₂, ZrO₂, a low-k film or any III–V compound but AlN. For bonds of Ge, ωB97M-V rightly makes SiGe slower than Si in TMAH, but with a barrier 40 kJ/mol (46%) too high. That of Ge in H₂O₂ is 57 (83%) too high, which wrongly makes it slower than Si there, though it really etches far faster. In our own tests, three new searches in place of the one, with an earlier and less thorough way of following them up, moved 102 barriers by 4 kJ/mol (6%) on average, 13 of them by over 10, and by at most 26. Converging and vibrating the structures again in a triple-zeta basis on every atom moved 21 smaller cases' barriers by 1.2 kJ/mol (1.4%) on average, and by at most 4. The forces leave out the grid's response. Adding it, on a finer grid, moved 34 structures' free energies by 0.3 kJ/mol on average (0.4% of a typical barrier), and by at most 3.", "separate_reactants": {"about": "The zero of every level is the cluster alone at 1 mol/L, and the etchant together with its waters at 1 mol/L, each in the continuum.", "cluster": {"centre": "Ge2", "centre's_charge": 0.85, "centre's_neighbours": [{"atoms": "Ge2–Si5", "group": "SiH₃, which leaves", "length_ang": 2.409, "bond_order": 0.93, "charge": 0.41}, {"atoms": "Ge2–O1", "group": "OH", "length_ang": 1.83, "bond_order": 0.74, "charge": -0.89, "hydrogen_bonds_accepted": 0, "angle_from_the_leaving_atom": 109}, {"atoms": "Ge2–O3", "group": "OH", "length_ang": 1.83, "bond_order": 0.74, "charge": -0.89, "hydrogen_bonds_accepted": 0, "angle_from_the_leaving_atom": 110}, {"atoms": "Ge2–Si4", "group": "SiH₃", "length_ang": 2.398, "bond_order": 0.96, "charge": 0.44, "angle_from_the_leaving_atom": 123}], "highest_filled_eV": -9.511, "lowest_empty_eV": 0.824}, "etchant_with_its_waters": {"molecules": "F⁻ + 3 H₂O", "highest_filled_eV": -11.043, "imaginary_modes_counted_as_real_per_cm": ["44i"]}}, "mechanism": "associative: the centre takes a new group, and the bond breaks afterwards", "lowest_path_found": [{"point": "the reactants' complex", "molecules": "GeSi₂H₈O₂ + F⁻ + 3 H₂O", "free_energy_at_25_C_kJ_per_mol": {"ωB97M-V": 25.8, "PBE0-D3(BJ)": 22.1, "r²SCAN-D4": 16.7, "LC-ωPBE-D3(BJ)": 29.6, "CCSD(T)": 28.6, "ωB97M-V in C-PCM": 18.7}, "energy_without_thermal_terms_by_ωB97M-V_kJ_per_mol": -49.2, "centre": "Ge2", "centre's_charge": 0.84, "centre's_neighbours": [{"atoms": "Ge2–Si5", "group": "SiH₃, which leaves", "length_ang": 2.399, "bond_order": 0.96, "charge": 0.43}, {"atoms": "Ge2–O1", "group": "OH", "length_ang": 1.815, "bond_order": 0.77, "charge": -0.92, "hydrogen_bonds_accepted": 0, "angle_from_the_leaving_atom": 106}, {"atoms": "Ge2–O3", "group": "OH", "length_ang": 1.83, "bond_order": 0.74, "charge": -0.87, "hydrogen_bonds_accepted": 1, "angle_from_the_leaving_atom": 105}, {"atoms": "Ge2–Si4", "group": "SiH₃", "length_ang": 2.409, "bond_order": 0.93, "charge": 0.4, "angle_from_the_leaving_atom": 121}]}, {"point": "saddle 1", "what": "Between the two ends of its descents, Ge2–F6 forms.", "unstable_mode_per_cm": "49i", "that_mode_mostly_changes": ["Ge2–F6"], "free_energy_at_25_C_kJ_per_mol": {"ωB97M-V": 46.5, "PBE0-D3(BJ)": 47.9, "r²SCAN-D4": 42.0, "LC-ωPBE-D3(BJ)": 51.7, "CCSD(T)": 53.7, "ωB97M-V in C-PCM": 39.6}, "energy_without_thermal_terms_by_ωB97M-V_kJ_per_mol": -28.2, "centre": "Ge2", "centre's_charge": 0.87, "centre's_neighbours": [{"atoms": "Ge2–Si5", "group": "SiH₃, which leaves", "length_ang": 2.404, "bond_order": 0.94, "charge": 0.4}, {"atoms": "Ge2–O1", "group": "OH", "length_ang": 1.836, "bond_order": 0.7, "charge": -0.87, "hydrogen_bonds_accepted": 1, "angle_from_the_leaving_atom": 112}, {"atoms": "Ge2–O3", "group": "OH", "length_ang": 1.838, "bond_order": 0.73, "charge": -0.9, "hydrogen_bonds_accepted": 0, "angle_from_the_leaving_atom": 102}, {"atoms": "Ge2–Si4", "group": "SiH₃", "length_ang": 2.399, "bond_order": 0.93, "charge": 0.42, "angle_from_the_leaving_atom": 120}, {"atoms": "Ge2–F6", "group": "F", "length_ang": 2.732, "bond_order": 0.07, "charge": -0.74, "hydrogen_bonds_accepted": 2, "angle_from_the_leaving_atom": 87}]}, {"point": "intermediate 1", "what": "an adduct", "molecules": "GeSi₂H₈O₂F⁻ + 3 H₂O", "free_energy_at_25_C_kJ_per_mol": {"ωB97M-V": 36.8, "PBE0-D3(BJ)": 42.7, "r²SCAN-D4": 33.4, "LC-ωPBE-D3(BJ)": 45.9, "CCSD(T)": 48.5, "ωB97M-V in C-PCM": 27.3}, "energy_without_thermal_terms_by_ωB97M-V_kJ_per_mol": -38.2, "centre": "Ge2", "centre's_charge": 0.87, "centre's_neighbours": [{"atoms": "Ge2–Si5", "group": "SiH₃, which leaves", "length_ang": 2.386, "bond_order": 0.94, "charge": 0.42}, {"atoms": "Ge2–O1", "group": "OH", "length_ang": 1.84, "bond_order": 0.7, "charge": -0.86, "hydrogen_bonds_accepted": 1, "angle_from_the_leaving_atom": 114}, {"atoms": "Ge2–O3", "group": "OH", "length_ang": 1.897, "bond_order": 0.61, "charge": -0.87, "hydrogen_bonds_accepted": 1, "angle_from_the_leaving_atom": 99}, {"atoms": "Ge2–Si4", "group": "SiH₃", "length_ang": 2.388, "bond_order": 0.94, "charge": 0.42, "angle_from_the_leaving_atom": 126}, {"atoms": "Ge2–F6", "group": "F", "length_ang": 2.293, "bond_order": 0.2, "charge": -0.71, "hydrogen_bonds_accepted": 1, "angle_from_the_leaving_atom": 78}]}, {"point": "saddle 2", "what": "Between the two ends of its descents, Ge2–Si5 breaks.", "unstable_mode_per_cm": "39i", "that_mode_mostly_changes": ["Ge2–Si5"], "free_energy_at_25_C_kJ_per_mol": {"ωB97M-V": 121.9, "PBE0-D3(BJ)": 122.4, "r²SCAN-D4": 118.3, "LC-ωPBE-D3(BJ)": 141.6, "CCSD(T)": 134.3, "ωB97M-V in C-PCM": 112.1}, "energy_without_thermal_terms_by_ωB97M-V_kJ_per_mol": 51.1, "centre": "Ge2", "centre's_charge": 1.35, "centre's_neighbours": [{"atoms": "Ge2–Si5", "group": "SiH₃, which leaves", "length_ang": 3.69, "bond_order": 0.08, "charge": -0.29}, {"atoms": "Ge2–O1", "group": "OH", "length_ang": 1.792, "bond_order": 0.77, "charge": -0.89, "hydrogen_bonds_accepted": 0, "angle_from_the_leaving_atom": 66}, {"atoms": "Ge2–O3", "group": "OH", "length_ang": 1.793, "bond_order": 0.76, "charge": -0.86, "hydrogen_bonds_accepted": 1, "angle_from_the_leaving_atom": 96}, {"atoms": "Ge2–Si4", "group": "SiH₃", "length_ang": 2.389, "bond_order": 0.91, "charge": 0.41, "angle_from_the_leaving_atom": 72}, {"atoms": "Ge2–F6", "group": "F", "length_ang": 1.802, "bond_order": 0.58, "charge": -0.6, "hydrogen_bonds_accepted": 0, "angle_from_the_leaving_atom": 160}]}, {"point": "intermediate 2", "what": "an intermediate with the bond broken and a new group on the centre", "molecules": "GeSiH₅O₂F + SiH₃⁻ + 3 H₂O", "free_energy_at_25_C_kJ_per_mol": {"ωB97M-V": 116.9, "PBE0-D3(BJ)": 118.7, "r²SCAN-D4": 112.1, "LC-ωPBE-D3(BJ)": 137.8, "CCSD(T)": 125.6, "ωB97M-V in C-PCM": 104.9}, "energy_without_thermal_terms_by_ωB97M-V_kJ_per_mol": 54.7, "centre": "Ge2", "centre's_charge": 1.34, "centre's_neighbours": [{"atoms": "Ge2–Si5", "group": "SiH₃, which leaves", "length_ang": 4.103, "bond_order": 0, "charge": -0.27}, {"atoms": "Ge2–O1", "group": "OH", "length_ang": 1.784, "bond_order": 0.79, "charge": -0.86, "hydrogen_bonds_accepted": 1, "angle_from_the_leaving_atom": 50}, {"atoms": "Ge2–O3", "group": "OH", "length_ang": 1.774, "bond_order": 0.84, "charge": -0.89, "hydrogen_bonds_accepted": 0, "angle_from_the_leaving_atom": 146}, {"atoms": "Ge2–Si4", "group": "SiH₃", "length_ang": 2.389, "bond_order": 0.92, "charge": 0.44, "angle_from_the_leaving_atom": 69}, {"atoms": "Ge2–F6", "group": "F", "length_ang": 1.821, "bond_order": 0.55, "charge": -0.58, "hydrogen_bonds_accepted": 1, "angle_from_the_leaving_atom": 108}]}, {"point": "saddle 3", "what": "Between the two ends of its descents, H10 moves from O1 to Si5.", "unstable_mode_per_cm": "1123i", "that_mode_mostly_changes": ["O1–H10", "Si5–H10"], "free_energy_at_25_C_kJ_per_mol": {"ωB97M-V": 124.6, "PBE0-D3(BJ)": 121.3, "r²SCAN-D4": 107.8, "LC-ωPBE-D3(BJ)": 140.6, "CCSD(T)": 132.2, "ωB97M-V in C-PCM": 113.2}, "energy_without_thermal_terms_by_ωB97M-V_kJ_per_mol": 70.9, "centre": "Ge2", "centre's_charge": 1.32, "centre's_neighbours": [{"atoms": "Ge2–Si5", "group": "SiH₃, which leaves", "length_ang": 4.091, "bond_order": 0, "charge": -0.04}, {"atoms": "Ge2–O1", "group": "OH", "length_ang": 1.757, "bond_order": 0.88, "charge": -0.92, "hydrogen_bonds_accepted": 1, "angle_from_the_leaving_atom": 44}, {"atoms": "Ge2–O3", "group": "OH", "length_ang": 1.786, "bond_order": 0.82, "charge": -0.89, "hydrogen_bonds_accepted": 0, "angle_from_the_leaving_atom": 141}, {"atoms": "Ge2–Si4", "group": "SiH₃", "length_ang": 2.39, "bond_order": 0.92, "charge": 0.42, "angle_from_the_leaving_atom": 75}, {"atoms": "Ge2–F6", "group": "F", "length_ang": 1.833, "bond_order": 0.53, "charge": -0.59, "hydrogen_bonds_accepted": 1, "angle_from_the_leaving_atom": 113}], "other_changing_bonds": [{"atoms": "O1–H10", "length_ang": 1.208, "bond_order": 0.41}, {"atoms": "Si5–H10", "length_ang": 1.872, "bond_order": 0.52}]}, {"point": "the products' complex", "molecules": "GeSiH₆O₃F⁻ + SiH₄ + 2 H₂O", "free_energy_at_25_C_kJ_per_mol": {"ωB97M-V": 1.7, "PBE0-D3(BJ)": 25.2, "r²SCAN-D4": 4.5, "LC-ωPBE-D3(BJ)": 16.5, "CCSD(T)": 21.1, "ωB97M-V in C-PCM": -8.1}, "energy_without_thermal_terms_by_ωB97M-V_kJ_per_mol": -64.9, "centre": "Ge2", "centre's_charge": 1.34, "centre's_neighbours": [{"atoms": "Ge2–Si5", "group": "SiH₄, which leaves", "length_ang": 4.163, "bond_order": 0, "charge": 0.57}, {"atoms": "Ge2–O1", "group": "OH", "length_ang": 1.838, "bond_order": 0.67, "charge": -0.86, "hydrogen_bonds_accepted": 1}, {"atoms": "Ge2–O3", "group": "OH", "length_ang": 1.822, "bond_order": 0.71, "charge": -0.88, "hydrogen_bonds_accepted": 0}, {"atoms": "Ge2–Si4", "group": "SiH₃", "length_ang": 2.389, "bond_order": 0.9, "charge": 0.37}, {"atoms": "Ge2–F6", "group": "F", "length_ang": 1.985, "bond_order": 0.38, "charge": -0.7, "hydrogen_bonds_accepted": 0}, {"atoms": "Ge2–O7", "group": "OH", "length_ang": 1.902, "bond_order": 0.57, "charge": -0.89, "hydrogen_bonds_accepted": 1}]}], "barrier": {"at_25_C_kJ_per_mol": {"ωB97M-V": 124.6, "PBE0-D3(BJ)": 122.4, "r²SCAN-D4": 118.3, "LC-ωPBE-D3(BJ)": 141.6, "CCSD(T)": 134.3, "ωB97M-V in C-PCM": 113.2}, "range_over_the_methods_kJ_per_mol": 28.4, "that_range_as_percent_of_ωB97M-V's_barrier": 23, "by_ωB97M-V_it_runs": "from the separate reactants to saddle 3", "its_parts_by_ωB97M-V_kJ_per_mol": {"energy_in_a_vacuum": -36.1, "the_continuum": 107.0, "zero_point_energy": -4.1, "thermal_enthalpy": -3.1, "minus_T_times_entropy": 60.8}, "the_same_rise_by_the_structures'_B3LYP-D4_kJ_per_mol": 132.8}, "rates": [{"celsius": 25, "barrier_by_ωB97M-V_kJ_per_mol": 124.6, "log10_of_the_rate_per_second_with_1_mol_per_L_of_etchant": {"ωB97M-V": -9.0, "PBE0-D3(BJ)": -8.6, "r²SCAN-D4": -7.9, "LC-ωPBE-D3(BJ)": -12.0, "CCSD(T)": -10.7, "ωB97M-V in C-PCM": -7.0}, "log10_of_the_dilute_rate_constant_from_the_separate_reactants_by_ωB97M-V_L_per_mol_s": -9.0}, {"celsius": 80, "barrier_by_ωB97M-V_kJ_per_mol": 135.5, "log10_of_the_rate_per_second_with_1_mol_per_L_of_etchant": {"ωB97M-V": -7.2, "PBE0-D3(BJ)": -6.9, "r²SCAN-D4": -6.3, "LC-ωPBE-D3(BJ)": -9.8, "CCSD(T)": -8.7, "ωB97M-V in C-PCM": -5.5}}], "another_path": {"mechanism": "direct: no adduct of the new group was found to lie on the path", "points": ["the reactants' complex", {"point": "saddle 4", "what": "Between the two ends of its descents, Ge2–F6 forms and Ge2–Si5 breaks.", "unstable_mode_per_cm": "33i", "that_mode_mostly_changes": ["Ge2–Si5"], "free_energy_at_25_C_kJ_per_mol": {"ωB97M-V": 120.3, "PBE0-D3(BJ)": 121.7, "r²SCAN-D4": 117.6, "LC-ωPBE-D3(BJ)": 140.6, "CCSD(T)": 133.4, "ωB97M-V in C-PCM": 110.8}, "energy_without_thermal_terms_by_ωB97M-V_kJ_per_mol": 49.3, "centre": "Ge2", "centre's_charge": 1.35, "centre's_neighbours": [{"atoms": "Ge2–Si5", "group": "SiH₃, which leaves", "length_ang": 3.698, "bond_order": 0.07, "charge": -0.29}, {"atoms": "Ge2–O1", "group": "OH", "length_ang": 1.79, "bond_order": 0.78, "charge": -0.89, "hydrogen_bonds_accepted": 0, "angle_from_the_leaving_atom": 66}, {"atoms": "Ge2–O3", "group": "OH", "length_ang": 1.793, "bond_order": 0.76, "charge": -0.86, "hydrogen_bonds_accepted": 1, "angle_from_the_leaving_atom": 93}, {"atoms": "Ge2–Si4", "group": "SiH₃", "length_ang": 2.39, "bond_order": 0.91, "charge": 0.41, "angle_from_the_leaving_atom": 74}, {"atoms": "Ge2–F6", "group": "F", "length_ang": 1.802, "bond_order": 0.58, "charge": -0.6, "hydrogen_bonds_accepted": 0, "angle_from_the_leaving_atom": 161}]}, "intermediate 2", "saddle 3", "the products' complex"], "barrier_at_25_C_kJ_per_mol": {"ωB97M-V": 124.6, "PBE0-D3(BJ)": 121.7, "r²SCAN-D4": 117.6, "LC-ωPBE-D3(BJ)": 140.6, "CCSD(T)": 133.4, "ωB97M-V in C-PCM": 113.2}}, "net_reaction": {"about": "That bond's reaction with the neutral reagent, between separate molecules in the continuum with no explicit water, each at 1 mol/L but for water, which is pure. Against eight measured equilibria, ωB97M-V's net reactions are 28 kJ/mol (109%) too favourable for the four in which HF replaces a borate's OH, and 6 (47%) off on average for the rest. Against the NBS tables (Wagman et al., J. Phys. Chem. Ref. Data 11, Suppl. 2, 1982), ωB97M-V in SMD hydrates a lone HF 14 kJ/mol (43%) too weakly, and a water 4 kJ/mol (16%) too strongly, which by itself makes the side with HF too high.", "smiles": "F + [OH][Ge]([OH])([SiH3])[SiH3] >> [OH][Ge]([OH])([F])[SiH3] + [SiH4]", "free_energy_at_25_C_kJ_per_mol": {"ωB97M-V": -73.9, "PBE0-D3(BJ)": -56.6, "r²SCAN-D4": -72.8, "LC-ωPBE-D3(BJ)": -64.5, "CCSD(T)": -65.0, "ωB97M-V in C-PCM": -73.4}, "energy_without_thermal_terms_by_ωB97M-V_kJ_per_mol": -66.2}, "starts_in_the_search": 8681, "series": ["Ge–SiH₃, with OH or SiH₃ on the centre, in which what changes is the number of SiH₃ groups on the centre", "Ge(SiH₃)–SiH₃, with H or OH on the centre, in which what changes is the number of OH groups on the centre", "Ge(SiH₃)–SiH₃, with OH or F on the centre, in which what changes is the number of F groups on the centre", "M(OH)₂ with two M′H₃ groups, one of which leaves, in which what changes is the elements M and M′", "Ge(SiH₃)(OH)₂–SiH₃ with each etchant"], "structures_ang": {"the separate cluster": ["O -0.869 -1.745 0.795", "Ge -0.064 -0.153 0.389", "O 0.074 0.758 1.970", "Si 2.197 -0.765 -0.128", "Si -1.464 1.079 -1.136", "H -1.830 -1.659 0.901", "H -0.764 1.171 2.234", "H 2.761 -1.532 1.010", "H 2.994 0.466 -0.354", "H 2.204 -1.599 -1.355", "H -0.835 2.392 -1.423", "H -1.609 0.303 -2.392", "H -2.795 1.282 -0.510"], "the reactants' complex": ["O -1.402 -0.757 0.284", "Ge -0.729 0.304 -1.026", "O 0.701 1.180 -0.295", "Si 0.067 -1.078 -2.832", "Si -2.384 1.999 -1.405", "F 0.527 -2.120 1.385", "O 0.418 -0.673 3.528", "O 0.182 1.875 2.369", "O 2.476 -0.818 0.315", "H -0.686 -1.329 0.683", "H 1.432 0.532 -0.124", "H 0.748 -0.237 -3.848", "H -1.085 -1.771 -3.463", "H 1.020 -2.088 -2.306", "H -1.909 2.929 -2.460", "H -2.614 2.747 -0.144", "H -3.649 1.358 -1.845", "H 0.485 -1.267 2.725", "H 1.261 -0.779 3.993", "H 0.270 0.998 2.808", "H 0.348 1.680 1.419", "H 2.771 -1.297 -0.474", "H 1.752 -1.386 0.713"], "saddle 1": ["O -1.046 -0.534 -1.391", "Ge -0.131 -1.568 -0.181", "O 0.646 -2.786 -1.317", "Si -1.709 -2.639 1.275", "Si 1.774 -0.423 0.733", "F -1.646 0.416 0.929", "O 0.957 3.286 -1.009", "O 0.474 1.236 -2.880", "O -0.429 2.600 1.227", "H -1.528 0.065 -0.771", "H -0.007 -3.399 -1.691", "H -3.092 -2.343 0.828", "H -1.511 -4.115 1.247", "H -1.512 -2.170 2.669", "H 2.180 0.704 -0.140", "H 1.454 0.087 2.089", "H 2.902 -1.386 0.839", "H 1.895 3.208 -0.779", "H 0.473 3.023 -0.182", "H 0.649 1.958 -2.237", "H -0.053 0.579 -2.367", "H 0.169 2.487 1.980", "H -0.910 1.711 1.130"], "intermediate 1": ["O 1.116 0.776 -0.468", "Ge -0.522 -0.057 -0.372", "O -1.399 1.431 0.412", "Si -1.529 -0.286 -2.525", "Si -0.709 -1.598 1.439", "F 0.512 -1.924 -1.209", "O 2.741 -1.010 -2.005", "O -0.570 2.127 2.877", "O 1.996 1.220 2.125", "H 1.755 0.260 -1.006", "H -1.447 2.193 -0.186", "H -0.475 -0.265 -3.571", "H -2.489 0.818 -2.810", "H -2.271 -1.570 -2.602", "H -1.379 -0.995 2.624", "H -1.508 -2.775 1.011", "H 0.644 -2.051 1.848", "H 1.883 -1.480 -1.776", "H 2.677 -0.809 -2.950", "H -0.918 1.887 1.974", "H -1.020 1.520 3.484", "H 1.766 1.047 1.183", "H 1.148 1.541 2.503"], "saddle 2": ["O -1.014 -1.338 2.231", "Ge -1.484 -1.291 0.503", "O -1.976 0.398 0.158", "Si -0.205 -2.460 -1.141", "Si 2.084 -0.551 1.082", "F -3.092 -2.086 0.672", "O 0.948 2.530 -0.788", "O -1.094 1.367 -2.205", "O -0.628 2.393 1.490", "H -0.041 -1.141 2.202", "H -1.719 0.692 -0.759", "H -1.146 -3.081 -2.108", "H 0.571 -3.500 -0.432", "H 0.667 -1.484 -1.826", "H 2.826 0.355 2.062", "H 2.375 0.278 -0.171", "H 3.207 -1.562 0.872", "H 1.578 1.797 -0.647", "H 0.441 2.563 0.060", "H -0.736 0.685 -2.794", "H -0.300 1.796 -1.794", "H -1.150 1.641 1.117", "H -0.114 2.001 2.213"], "intermediate 2": ["O 0.190 -0.094 0.814", "Ge 0.181 -0.064 -0.970", "O -0.912 -1.336 -1.548", "Si 2.277 0.065 -2.109", "Si 3.190 0.878 1.655", "F -0.756 1.462 -1.306", "O -1.681 -1.411 2.284", "O -3.172 -1.365 -0.060", "O -3.415 1.389 -0.441", "H 1.111 0.207 1.157", "H -1.756 -1.392 -1.015", "H 2.002 -0.042 -3.561", "H 3.105 -1.065 -1.636", "H 2.880 1.373 -1.772", "H 3.694 0.762 3.091", "H 3.583 2.334 1.426", "H 4.400 0.243 0.976", "H -1.346 -2.294 2.502", "H -2.513 1.513 -0.796", "H -2.747 -1.439 0.826", "H -3.372 -0.405 -0.160", "H -0.937 -0.965 1.808", "H -4.006 1.645 -1.166"], "saddle 3": ["O -0.475 0.539 -0.247", "Ge 0.887 -0.558 -0.087", "O 0.358 -2.264 -0.090", "Si 2.823 -0.181 -1.438", "Si 0.175 2.985 -2.004", "F 1.417 -0.332 1.653", "O -0.402 -1.243 3.543", "O -1.853 -2.482 1.500", "O -2.976 -0.275 0.256", "H -0.228 1.504 -0.931", "H -0.461 -2.399 0.460", "H 2.416 -0.267 -2.858", "H 3.829 -1.219 -1.111", "H 3.331 1.170 -1.110", "H -0.906 3.513 -2.924", "H 1.315 2.820 -2.986", "H 0.595 4.262 -1.307", "H 0.272 -0.855 2.949", "H -2.064 0.054 0.019", "H -1.435 -2.068 2.290", "H -2.363 -1.748 1.081", "H -0.857 -0.481 3.933", "H -3.399 -0.477 -0.592"], "the products' complex": ["O -0.962 1.180 -2.098", "Ge -0.415 0.820 -0.381", "O 0.418 2.240 0.400", "Si -1.147 -1.156 0.745", "Si 1.342 0.926 3.391", "F -2.127 1.640 0.200", "O 1.246 0.126 -0.997", "O -1.233 -1.284 -3.411", "O 1.161 -2.237 -2.261", "H -1.829 1.615 -2.049", "H -0.256 2.789 0.829", "H -0.112 -2.221 0.740", "H -1.500 -0.828 2.148", "H -2.359 -1.660 0.050", "H 2.296 2.018 3.085", "H 1.690 0.340 4.712", "H 1.438 -0.134 2.360", "H -0.040 1.456 3.449", "H 1.745 0.772 -1.520", "H -1.192 -0.392 -2.997", "H -0.433 -1.729 -3.054", "H 1.033 -2.907 -1.573", "H 1.236 -1.373 -1.766"], "saddle 4": ["O -1.162 -1.054 2.470", "Ge -1.504 -1.184 0.718", "O -1.953 0.465 0.175", "Si -0.110 -2.493 -0.716", "Si 1.964 -0.183 1.526", "F -3.116 -1.979 0.836", "O 1.034 1.974 -1.524", "O -1.321 0.890 -2.426", "O -0.268 2.558 0.867", "H -0.189 -0.852 2.498", "H -1.808 0.580 -0.804", "H -0.993 -3.262 -1.630", "H 0.673 -3.409 0.142", "H 0.752 -1.574 -1.485", "H 2.465 0.058 0.102", "H 3.276 -0.702 2.101", "H 2.113 1.266 2.001", "H 1.646 1.281 -1.221", "H 0.609 2.286 -0.688", "H -1.183 0.086 -2.950", "H -0.413 1.227 -2.218", "H -0.905 1.815 0.738", "H 0.394 2.208 1.488"]}, "run_times": ["search by a learned potential (OrbMol-v2) plus a model of solvation, 3 runs (10 to 23 atoms): 35 to 1,411 s each on 16 vCPUs (AMD EPYC, Intel Xeon).", "convergence of saddles, with the descents to their ends, by B3LYP-D4 in C-PCM water, in PySCF, 4 runs (23 atoms): 474 to 1,043 s each on 8 vCPUs (AMD EPYC).", "relaxation of the lowest candidates by B3LYP-D4 in C-PCM water, in PySCF, 5 runs (23 atoms): 56 to 467 s each on 8 vCPUs (AMD EPYC, Intel Xeon).", "vibrations by B3LYP-D4 in C-PCM water, in PySCF, 9 runs (13 to 23 atoms): 110 to 836 s each on 16 vCPUs (AMD EPYC, Intel Xeon).", "relaxation of the lowest candidates by B3LYP-D4 in C-PCM water, in PySCF, 5 runs (2 to 13 atoms): 12 to 149 s each on 4 vCPUs (AMD EPYC, Intel Xeon).", "vibrations by B3LYP-D4 in C-PCM water, in PySCF, 4 runs (2 to 10 atoms): 7 to 150 s each on 4 vCPUs (AMD EPYC, Intel Xeon).", "search by a learned potential (OrbMol-v2) plus a model of solvation, 3 runs (2 to 10 atoms): 11 to 65 s each on 4 vCPUs (AMD EPYC).", "def2-TZVPD single points in PySCF, in four functionals in SMD water, and in ωB97M-V also in C-PCM and a vacuum, 13 runs (2 to 23 atoms): 11 to 658 s each on 4 vCPUs (AMD EPYC, Intel Xeon)."]}